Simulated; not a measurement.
{"formula": "TaW", "space_group": "Cmmm", "property": "surface energy and work function", "of": {"face": "(1 1 0)", "terminations": ["W, with Ta at 1.32 Å beneath it as cut", "Ta, with W at 1.32 Å beneath it as cut"]}, "method": {"name": "r²SCAN on a slab", "program": "dft", "known_error": "In our r²SCAN tests, work functions were 0.2 eV too low on average and up to 0.7 (37 faces of 16 crystals), and five elements' mean surface energies within 21% of measurement; compounds' are untested."}, "notes": ["The surface stress is rough: in our test on one face of a metal, it went from 0.8 to 1.9 N/m with the mesh and the thickness.", "The slab's two sides differ, so its energy and stress are their means, and any pair of numbers is in the order of the terminations.", "The slab is bare and stoichiometric. A learned potential (PET-OMat) chose its cut and starting positions, from which r²SCAN relaxed it, with its middle held. A reconstruction may have been missed, and no other thickness was tried.", "The values leave out spin–orbit coupling."], "structure": {"cell": {"a": 3.226, "b": 4.607, "c": 4.518}, "sites": [["Ta", "2a", 0, 0, 0], ["W", "2c", 0.5, 0, 0.5]], "relaxed_in": "r²SCAN", "starting_structure": "a calculated one from the Materials Project", "slab": {"atoms": 12, "thickness_A": 15.9, "surface_cell": {"a": 2.81, "b": 4.52, "gamma": 90.0}}}, "values": {"mean_surface_energy_J_per_m2": 3.41, "work_function_eV": [4.29, 3.83], "mean_tensile_surface_stress_averaged_over_directions_N_per_m": 3.0, "outer_atoms_move_out_from_slab_middle_A": [{"W": -0.22}, {"Ta": -0.09}]}, "ground_state": {"method": "r²SCAN", "program": "dft", "energy_above_hull_meV_per_atom": 46, "magnetic_order": "none"}, "notes_on_the_results": {"notes": ["The cut breaks 31.5 Ta–W (2.78 to 3.23 Å), 15.7 Ta–Ta (2.81 to 3.23 Å) and 15.7 W–W (2.81 to 3.23 Å) bonds per nm², for the two new faces together.", "Another cut of this face gives 3.35 J/m².", "The remaining notes are on the crystal's structure and ground state.", "The crystal lies 46 meV per atom above another structure of this formula, one from OQMD in space group Imma."]}, "run_times": {"this_property": ["The learned potential PET-OMat, first guess at the structure, which DFT may not use (2 atoms): 7 s on 4 vCPUs (Intel Xeon).", "The learned potential PET-OMat, screening and relaxations of candidate slabs, 3 runs (at most 112 atoms): from 19 s (1 face) to 57 s (12 faces) on 16 vCPUs (AMD EPYC), summing to 1.7 min.", "r²SCAN relaxation in a fixed cell, 3 runs (cell with vacuum): from 40 s (6 atoms, 169 k-points, 4 steps) to 1.9 min (14 atoms, 96 k-points, 6 steps) on 4 vCPUs, summing to 3.5 min.", "r²SCAN relaxation in a fixed cell (12 atoms, 104 k-points, cell with vacuum, 6 steps): 21 s on 16 vCPUs (AMD EPYC).", "r²SCAN single point, 7 runs: from 11 s (2 atoms, 6,000 k-points) to 1.9 min (24 atoms, 120 k-points, cell with vacuum) on 4 vCPUs, summing to 4.5 min.", "r²SCAN single point (12 atoms, 240 k-points, cell with vacuum): 20 s on 16 vCPUs (AMD EPYC).", "Together these used 70 vCPU-minutes.", "These runs were for 4 cuts of its faces together."]}}